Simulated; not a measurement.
{"material": "amorphous SiO₂/largely crystalline HfO₂ with an oxide layer of Ag", "family": "dipole layers between amorphous silica and largely crystalline hafnia", "design": {"dopant": "Ag", "codopant": null, "share": 50}, "added_cations_1e14_per_cm2": {"Ag": 7.26}, "method": "Learned potentials made this structure. NEP89 quenched the two films, and PET-MAD relaxed them, and then, with every mass set to 25 u, melted the middle of the stack at 5000 K, held it at 3200 K for 4.5 ps, cooled it to 1400 K in 9 ps and then to 100 K, and relaxed it. r²SCAN at 500 eV (PAW, Γ point, dipole correction) then relaxed it for up to 12 steps, towards 0.12 eV/Å. Atoms tagged 0 stayed where the potentials put them, and those tagged 2 moved as one body. The undoped stacks' and crystalline oxides' values were calculated beforehand in the DFT code, with the same PAW files. A threshold shift is the vacuum step of a blank, which is the same stack with a layer of HfO₂, less this stack's.", "check_against_measurements": "This method missed its check: for six elements, differences between mean shifts were 0.32 V off, where 0.25 was allowed and predicting no change gives 0.44. That supports a large change's direction, and not its size. The other quantities are unchecked. No measured shift was compared for Ag.", "limits": "There is no silicon channel, gate metal or fixed charge, and the layer was put at the interface by hand. The potentials have no explicit long-range electrostatics. PET-MAD's energies favour large dipoles more than r²SCAN's do, so it probably exaggerates differences between layers. The slab's free faces can set its gap. The melt's height is fixed by an assumed volume for each oxide, which the added thickness mostly repeats.", "note": "This is one small glass. Its step scatters from glass to glass by 0.6 to 1.2 V, depending on the layer, so only the mean of many is a prediction. A state's shares are as the DFT code divides it among the atoms, and another division would give other shares.", "zero_of_the_shifts": "The blank only adds HfO₂ to HfO₂, which should shift nothing, yet its vacuum step lies 0.26 ± 0.05 V from that of the stack with no layer, for an unknown cause. So the zero of these shifts is unsure by about that much, and those from the blank were mostly more negative than the measured ones.", "threshold_shift_of_all_cells_V": {"mean": -0.943, "standard_error": 0.082, "cells": 121, "mean_from_the_stack_with_no_layer": -0.669}, "r2SCAN": {"vacuum_step_hafnia_less_silica_eV": 0.258, "slab_gap_eV": 1.506, "highest_filled_state_shares": {"Si": 0.0, "O": 0.45, "Hf": 0.03, "Ag": 0.51}, "lowest_empty_state_shares": {"Si": 0.05, "O": 0.38, "Hf": 0.01, "Ag": 0.56}, "threshold_shift_V": -2.4, "largest_force_left_eV_per_angstrom": 0.094, "dopants": {"Ag": {"effective_coordination_number": 2.96, "oxygen_bond_angstrom": 2.277, "share_of_its_oxygens_on_Si": 0.57, "share_of_its_oxygens_on_Hf": 0.7}}, "Si_O_Si_bridges": 39, "oxygens_on_one_Si": 18, "O_O_bonds": 0}, "structure_from_the_learned_potentials": {"cell_angstrom": [10.5, 10.5, 29.0], "elements": "Si Si O O O Si O Si Si O O Si O O Si O O O O O O Si O O Si Si Si Si O O O Si O O O O Si O Si O O O O O Si O O O Si O O Si O Si O O Si O O O Si O Si O O O O O Si O Si O Hf O Hf O O O O O O O O O Hf Hf Hf Hf O O O O O O O Hf Hf Hf O O O O O Hf Hf O O O O Hf O Hf O O O Hf O Hf Hf O Hf O O Hf O O O O Hf Hf Hf O Hf O O O O O Hf O Hf O O O O O O Ag Ag Ag Ag Ag Ag O Ag Ag", "tags": "110100111011100001001011010000100110001000000011011111000101111100111011111111111121212121222112112221222221222212122122121212212121112121111222111111111111", "positions_angstrom": [[1.087, 4.916, 11.354], [5.818, 7.569, 9.822], [6.332, 1.3, 5.478], [1.848, 0.168, 16.57], [5.314, 8.679, 8.685], [4.929, 1.329, 6.332], [3.607, 0.937, 14.928], [8.856, 4.031, 10.726], [0.218, 9.215, 12.538], [9.841, 3.925, 7.205], [5.529, 0.33, 13.297], [8.635, 0.412, 13.095], [3.077, 0.87, 12.414], [1.359, 10.039, 5.725], [8.41, 9.022, 7.672], [3.289, 8.158, 5.905], [5.456, 6.79, 6.701], [10.126, 5.05, 10.633], [3.045, 9.826, 7.918], [9.927, 9.384, 7.243], [4.558, 6.636, 10.327], [8.284, 3.799, 7.667], [1.409, 3.321, 11.622], [10.225, 0.288, 12.766], [10.483, 0.13, 6.37], [4.494, 7.571, 15.493], [7.74, 1.018, 6.252], [6.879, 6.454, 7.396], [4.402, 2.863, 6.412], [0.426, 1.409, 7.24], [9.472, 2.498, 11.096], [3.821, 6.833, 6.684], [3.861, 0.31, 5.641], [3.702, 1.774, 17.58], [7.854, 4.52, 11.851], [8.003, 7.577, 7.067], [0.567, 2.962, 7.631], [3.082, 6.84, 8.162], [0.57, 2.284, 10.694], [7.867, 2.301, 7.239], [8.279, 9.181, 9.264], [9.19, 0.723, 5.499], [6.716, 6.516, 9.015], [3.444, 5.372, 6.058], [4.472, 10.071, 8.691], [1.948, 3.514, 7.057], [1.678, 9.217, 11.754], [3.863, 10.32, 10.211], [2.856, 9.693, 6.287], [3.266, 7.62, 16.55], [4.525, 2.862, 13.354], [3.455, 5.825, 9.372], [6.728, 8.216, 11.022], [5.657, 4.008, 18.657], [8.104, 3.951, 9.258], [0.556, 2.949, 9.249], [3.469, 4.04, 7.007], [0.261, 8.546, 13.997], [7.447, 10.14, 7.034], [8.256, 9.584, 14.001], [4.228, 1.277, 13.481], [1.315, 0.873, 10.502], [2.795, 1.447, 16.219], [0.974, 5.599, 12.799], [3.98, 4.497, 8.512], [5.157, 0.792, 7.865], [2.239, 5.506, 10.364], [7.893, 0.065, 11.597], [2.528, 0.024, 11.191], [7.414, 4.981, 6.971], [8.141, 9.079, 10.877], [9.524, 8.555, 11.557], [8.044, 1.254, 19.35], [9.433, 2.618, 19.956], [4.163, 0.959, 19.346], [8.407, 1.921, 17.484], [6.378, 5.1, 19.584], [5.696, 2.651, 19.584], [8.592, 7.005, 15.307], [6.176, 8.142, 19.837], [1.948, 7.884, 19.334], [6.611, 7.175, 17.654], [2.423, 9.556, 23.514], [4.167, 4.482, 18.264], [2.42, 2.872, 21.988], [7.31, 5.826, 16.294], [5.92, 8.121, 21.994], [7.546, 6.67, 19.435], [4.171, 6.717, 21.508], [6.259, 0.27, 19.151], [9.422, 9.552, 23.518], [7.67, 9.239, 21.701], [2.42, 1.496, 23.46], [9.303, 7.697, 19.875], [2.279, 0.029, 19.338], [4.173, 0.206, 23.085], [9.458, 8.642, 15.652], [6.497, 10.213, 14.945], [2.421, 6.746, 23.463], [0.671, 9.239, 21.698], [0.674, 6.718, 21.507], [7.843, 9.548, 16.608], [0.671, 3.989, 21.695], [5.921, 2.873, 21.988], [7.672, 0.205, 23.086], [2.418, 4.304, 23.514], [7.669, 6.719, 21.507], [2.527, 2.605, 19.841], [4.17, 1.468, 21.504], [7.671, 5.456, 23.087], [0.673, 1.467, 21.502], [9.421, 2.872, 21.988], [0.325, 8.21, 17.159], [5.922, 4.3, 23.517], [9.534, 0.032, 19.303], [4.17, 5.456, 23.089], [7.672, 1.468, 21.503], [2.311, 3.621, 18.034], [0.672, 5.455, 23.086], [9.421, 6.743, 23.461], [6.166, 9.116, 17.986], [4.171, 3.99, 21.7], [4.25, 9.633, 18.208], [9.421, 8.122, 21.992], [5.419, 8.876, 15.937], [4.174, 9.242, 21.697], [9.421, 1.492, 23.456], [7.949, 4.338, 15.06], [2.422, 8.122, 21.991], [2.36, 9.067, 17.71], [0.672, 0.206, 23.084], [2.303, 2.999, 15.984], [0.276, 6.93, 18.767], [0.727, 2.376, 17.933], [5.92, 9.55, 23.522], [6.089, 1.268, 15.983], [9.422, 4.302, 23.515], [8.07, 1.579, 14.042], [0.65, 1.207, 19.464], [4.106, 7.897, 13.954], [7.521, 2.59, 15.934], [5.922, 1.49, 23.455], [7.672, 3.99, 21.698], [5.918, 6.741, 23.463], [1.237, 5.239, 18.363], [8.83, 5.975, 17.924], [6.53, 3.97, 17.229], [9.556, 3.935, 17.997], [6.243, 3.607, 12.63], [9.541, 5.171, 13.787], [2.791, 4.222, 14.095], [2.363, 6.948, 13.477], [3.908, 6.551, 19.213], [5.49, 6.261, 15.447], [4.976, 6.012, 12.94], [6.796, 1.826, 10.627]]}, "structure_after_r2SCAN": {"cell_angstrom": [10.5, 10.5, 29.0], "elements": "Si Si O O O Si O Si Si O O Si O O Si O O O O O O Si O O Si Si Si Si O O O Si O O O O Si O Si O O O O O Si O O O Si O O Si O Si O O Si O O O Si O Si O O O O O Si O Si O Hf O Hf O O O O O O O O O Hf Hf Hf Hf O O O O O O O Hf Hf Hf O O O O O Hf Hf O O O O Hf O Hf O O O Hf O Hf Hf O Hf O O Hf O O O O Hf Hf Hf O Hf O O O O O Hf O Hf O O O O O O Ag Ag Ag Ag Ag Ag O Ag Ag", "tags": "110100111011100001001011010000100110001000000011011111000101111100111011111111111121212121222112112221222221222212122122121212212121112121111222111111111111", "positions_angstrom": [[1.062, 4.924, 11.337], [5.824, 7.567, 9.824], [6.332, 1.3, 5.478], [1.725, 0.162, 16.443], [5.314, 8.679, 8.685], [4.929, 1.329, 6.332], [3.53, 0.858, 14.865], [8.845, 4.01, 10.71], [0.252, 9.2, 12.51], [9.841, 3.925, 7.205], [5.471, 0.203, 13.207], [8.69, 0.418, 13.019], [3.075, 0.925, 12.357], [1.359, 10.039, 5.725], [8.41, 9.022, 7.672], [3.289, 8.158, 5.905], [5.456, 6.79, 6.701], [10.123, 5.027, 10.584], [3.045, 9.826, 7.918], [9.927, 9.384, 7.243], [4.558, 6.64, 10.32], [8.284, 3.799, 7.667], [1.426, 3.341, 11.608], [10.279, 0.287, 12.704], [10.483, 0.13, 6.37], [4.449, 7.595, 15.4], [7.74, 1.018, 6.252], [6.879, 6.454, 7.396], [4.402, 2.863, 6.412], [0.426, 1.409, 7.24], [9.482, 2.498, 11.112], [3.821, 6.833, 6.684], [3.861, 0.31, 5.641], [3.596, 1.799, 17.424], [7.865, 4.575, 11.816], [8.003, 7.577, 7.067], [0.567, 2.962, 7.631], [3.082, 6.84, 8.162], [0.57, 2.3, 10.702], [7.867, 2.301, 7.239], [8.279, 9.181, 9.264], [9.19, 0.723, 5.499], [6.716, 6.516, 9.015], [3.444, 5.372, 6.058], [4.472, 10.071, 8.691], [1.948, 3.514, 7.057], [1.703, 9.214, 11.706], [3.888, 10.357, 10.206], [2.856, 9.693, 6.287], [3.251, 7.631, 16.49], [4.642, 2.765, 13.371], [3.45, 5.824, 9.376], [6.74, 8.209, 11.02], [5.561, 4.04, 18.456], [8.104, 3.951, 9.258], [0.556, 2.949, 9.249], [3.469, 4.04, 7.007], [0.322, 8.549, 13.974], [7.447, 10.14, 7.034], [8.337, 9.587, 13.93], [4.217, 1.212, 13.474], [1.323, 0.892, 10.468], [2.673, 1.449, 16.093], [0.891, 5.656, 12.745], [3.98, 4.497, 8.512], [5.157, 0.792, 7.865], [2.228, 5.518, 10.353], [7.929, 0.048, 11.556], [2.516, 0.043, 11.169], [7.414, 4.981, 6.971], [8.168, 9.062, 10.871], [9.561, 8.534, 11.528], [7.993, 1.32, 19.146], [9.361, 2.689, 19.721], [4.107, 0.988, 19.177], [8.338, 1.922, 17.251], [6.252, 5.132, 19.399], [5.578, 2.686, 19.374], [8.616, 7.033, 15.229], [6.086, 8.161, 19.642], [1.992, 7.954, 19.33], [6.581, 7.216, 17.462], [2.332, 9.613, 23.3], [4.084, 4.512, 18.011], [2.33, 2.929, 21.774], [7.302, 5.835, 16.158], [5.829, 8.178, 21.78], [7.476, 6.67, 19.237], [4.08, 6.774, 21.294], [6.204, 0.315, 18.98], [9.331, 9.609, 23.305], [7.579, 9.296, 21.487], [2.329, 1.553, 23.247], [9.204, 7.736, 19.667], [2.2, 0.078, 19.168], [4.082, 0.264, 22.872], [9.504, 8.639, 15.629], [6.569, 10.173, 14.861], [2.33, 6.803, 23.25], [0.58, 9.296, 21.484], [0.583, 6.775, 21.293], [7.838, 9.549, 16.498], [0.58, 4.046, 21.482], [5.83, 2.93, 21.774], [7.581, 0.262, 22.873], [2.328, 4.361, 23.301], [7.578, 6.776, 21.294], [2.41, 2.674, 19.634], [4.079, 1.525, 21.29], [7.58, 5.513, 22.873], [0.582, 1.524, 21.289], [9.33, 2.929, 21.774], [0.328, 8.178, 17.167], [5.831, 4.358, 23.303], [9.47, 0.096, 19.109], [4.08, 5.513, 22.875], [7.581, 1.525, 21.29], [2.238, 3.667, 17.847], [0.581, 5.512, 22.872], [9.331, 6.8, 23.247], [6.096, 9.15, 17.859], [4.08, 4.047, 21.486], [4.19, 9.684, 18.046], [9.33, 8.179, 21.778], [5.393, 8.894, 15.791], [4.083, 9.299, 21.483], [9.33, 1.549, 23.243], [7.755, 4.368, 14.802], [2.331, 8.179, 21.777], [2.29, 9.102, 17.615], [0.581, 0.264, 22.87], [2.239, 3.007, 15.779], [0.35, 6.95, 18.878], [0.675, 2.391, 17.675], [5.83, 9.607, 23.308], [6.032, 1.242, 15.806], [9.331, 4.359, 23.301], [8.056, 1.577, 13.923], [0.573, 1.282, 19.262], [4.0, 7.924, 13.877], [7.404, 2.624, 15.753], [5.831, 1.547, 23.242], [7.581, 4.047, 21.484], [5.827, 6.798, 23.249], [1.156, 5.257, 18.287], [8.697, 5.854, 17.782], [6.44, 3.977, 17.045], [9.592, 3.937, 17.438], [6.291, 3.644, 12.605], [9.521, 5.117, 13.742], [3.194, 4.332, 14.213], [2.351, 6.846, 13.455], [3.97, 6.61, 18.98], [5.44, 6.284, 15.304], [5.023, 6.065, 12.884], [5.982, 1.327, 11.169]]}, "run_times": ["melt and quench of 2 cells with the learned potential PET-MAD, 64 runs (156 atoms): 2,082 to 5,046 s each on 4 vCPUs (AMD EPYC, Intel Xeon).", "r²SCAN relaxation, 124 runs (156 atoms): 103 to 966 s each on 16 vCPUs (AMD EPYC, Intel Xeon).", "HSE06 single point, 4 runs (156 atoms): 426 to 676 s each on 16 vCPUs (AMD EPYC, Intel Xeon)."]}